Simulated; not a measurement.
{"formula": "TiTaRh2", "space_group": "P4/mmm", "property": "Bader charges", "method": {"name": "r²SCAN, with Bader's analysis of the density", "program": "our DFT code", "known_error": "In our tests on over 100 crystals, our DFT code's and VASP's mean charges of an element differed by 0.01 e in the median, and by about 0.3 e at most, in perchlorates, where our DFT code's match a calculation with all the electrons."}, "notes": ["A Bader charge is not an oxidation state: in a salt it's usually smaller, and in an alloy it also counts how the atoms share the space.", "Our own script averages the atoms' charges, and gives any maximum of the density on a bond between two like atoms of a non-metal or metalloid to those atoms.", "Electrons between the atoms, as in an electride, count as an atom's unless the density has a maximum there.", "The values leave out spin–orbit coupling."], "values": {"mean_charges_e": {"Ti": 1.48, "Ta": 1.05, "Rh": -1.26}, "mean_basin_volumes_Å3": {"Ti": 8.8, "Ta": 14.7, "Rh": 18.5}}, "structure": {"cell": {"a": 2.919, "c": 7.106}, "sites": [["Ti", "1a", 0, 0, 0], ["Ta", "1b", 0, 0, 0.5], ["Rh", "2h", 0.5, 0.5, 0.2236]], "relaxed_in": "r²SCAN", "starting_structure": "a calculated one from the Alexandria database"}, "ground_state": {"method": "r²SCAN", "program": "our DFT code", "energy_above_hull_meV_per_atom": 13, "magnetic_order": "none"}, "run_times": {"this_property": ["Our DFT code, r²SCAN single point with Bader charges (4 atoms, 3,468 k-points): 19 s on 4 vCPUs (AMD EPYC)."]}}